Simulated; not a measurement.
{"material": "amorphous Al₆₈Mg₂₃Si₉ oxide", "family": "silicate glasses and oxynitrides", "design": {"base": "Al", "second": "Mg", "second_percent": 23, "third": "Si", "third_percent": 9, "fourth": null, "fourth_percent": 0, "nitrogen": 0}, "nominal_atomic_percent": {"Al": 27.98, "Mg": 9.47, "O": 58.85, "Si": 3.7}, "method": "The learned potential PET-MAD-S 1.6 cooled 6 melts of about 100 atoms (starting temperature 3100 to 3400 K) at 68 to 76 K/ps, with its pressure corrected to DFT's, to 45% of their starting temperature, and then to 300 K in a few ps. r²SCAN+rVV10 then relaxed each glass's atoms and volume at 0 K. Springs kept the hot anions from pairing. So fast a quench leaves more disorder than a real glass has, and the composition may really crystallise or unmix. VASP then calculated the cells in r²SCAN+rVV10 at one k-point, without spin. A learned potential proposes how the ions follow a strain or a field, and directions in which it slides are pinned. That can leave one cell's modulus a fifth too high. The moduli are Voigt's averages, an upper bound. Neighbours are counted within 1.32 times the cation's usual distance to its three nearest anions, and their means are over the cations. The mean bond length averages each kind of bond's median. The formation energy is from the elements' crystals and molecules, with no correction. The electrons' responses are plain r²SCAN's. The spectrum is of independent electrons on a finer mesh, with the empty bands raised by HSE06's shift. Tauc's line is fitted where α is 30,000 to 200,000 per cm, and no gap is given where it ends well below the cells' lowest transitions. The index is at 633 nm, from ε∞ in a finite field, with that spectrum's dispersion.", "check_against_measurements": {"summary": "Against measurements on dense films and bulk glasses of oxides and oxynitrides, this method's mean error, and its root-mean-square error in a change, were: density 1% low and 5% (45 cases); Young's modulus 18% low and 21% (29 cases); index 1% high and 3% (34 cases); dielectric constant κ 3% low and 37% (76 cases); Tauc gap 13% low and 23% (31 cases, and 1 with no value). Over amorphous materials of all sorts, they were 1% high and 2% for 50 bond lengths, and 1% high and 13% for 53 coordination numbers. No formation energy or thermal conductivity was compared.", "properties": {"density": {"bar": "met", "least_change_taken_as_resolved": "12%"}, "Young's modulus": {"bar": "missed, with an error in a change of 21% (23% among films), against a bar of 11% and 64% for predicting no change", "least_change_taken_as_resolved": "26%"}, "refractive index": {"bar": "missed, with an error in a change of 4.1% among films, against a bar of 3.5% and 19% for predicting no change", "least_change_taken_as_resolved": "7%"}, "dielectric constant κ": {"bar": "missed, with an error in a change of 37% (45% among films), against a bar of 15% and 90% for predicting no change", "least_change_taken_as_resolved": "45%"}, "Tauc gap": {"bar": "missed, with an error in a change of 23%, against a bar of 9% and 39% for predicting no change", "least_change_taken_as_resolved": "26%"}, "mean bond length": {"bar": "missed, with an error in a change of 2.7% among films, against a bar of 2% and 22% for predicting no change", "least_change_taken_as_resolved": "4%"}, "mean coordination number": {"bar": "missed, with an error in a change of 13% (15% among films), against a bar of 10% and 69% for predicting no change", "least_change_taken_as_resolved": "17%"}}}, "density_g_per_cm3": {"mean": 3.066, "standard_error": 0.038, "cells": 6}, "youngs_modulus_gpa": {"mean": 136.535, "standard_error": 5.144, "cells": 6}, "refractive_index": {"mean": 1.658, "standard_error": 0.009, "cells": 4}, "static_dielectric_constant": {"mean": 8.161, "standard_error": 0.401, "cells": 4}, "tauc_gap_ev": {"mean": 5.405, "standard_error": 0.054, "cells": 4}, "mean_coordination": {"mean": 4.502, "standard_error": 0.054, "cells": 6}, "mean_bond_length_angstrom": {"mean": 1.841, "standard_error": 0.004, "cells": 6}, "formation_energy_ev_per_atom": {"mean": -3.149, "standard_error": 0.003, "cells": 6}, "neighbours": {"Al": {"O": {"number": 4.446, "median_distance_angstrom": 1.799}}, "Mg": {"O": {"number": 4.86, "median_distance_angstrom": 2.019}}, "O": {"Al": {"number": 2.116, "median_distance_angstrom": 1.799}, "Mg": {"number": 0.785, "median_distance_angstrom": 2.019}, "Si": {"number": 0.249, "median_distance_angstrom": 1.634}}, "Si": {"O": {"number": 4.0, "median_distance_angstrom": 1.634}}}, "spectrum": {"note": "Near and below the gap it includes the defect states that so fast a quench leaves.", "photon_energy_ev": [4.4, 4.9, 5.4, 5.9, 6.4, 6.9, 7.4, 7.9, 8.4], "epsilon_2": [0.0, 0.0, 0.011, 0.067, 0.153, 0.331, 0.592, 0.747, 0.9]}, "notes_on_the_results": {"remarks": ["HSE06's highest filled and lowest empty levels at Γ, which may be a defect's, lie 5.39, 5.17, 5.28, 5.22 eV apart in the cells. It puts the six levels on each side of the gap 1.13 eV further apart, on average, than r²SCAN does.", "Tauc's line is fitted to the cells' mean r²SCAN spectrum of independent electrons, raised by that much, where α is 30,000 to 200,000 cm⁻¹. α first reaches 10,000 cm⁻¹ at 5.90 eV and 100,000 cm⁻¹ at 7.30 eV.", "The cells' own indices are 1.686, 1.648, 1.652, 1.647, and those cells' mean density is 3.067 g/cm³."]}, "run_times": ["melt and quench on the learned potential PET-MAD-S 1.6 (with VASP's single points, to correct its pressure), 6 runs (99 to 102 atoms): 5,432 to 6,591 s each on 4 vCPUs (AMD EPYC).", "r²SCAN+rVV10 relaxation in VASP, 6 runs (99 to 102 atoms): 184 to 314 s each on 16 vCPUs (AMD EPYC).", "r²SCAN response to a field in VASP, 4 runs (99 to 102 atoms): 720 to 1,007 s each on 16 vCPUs (AMD EPYC).", "r²SCAN+rVV10 force constants in VASP, 4 runs (99 to 102 atoms): 341 to 611 s each on 16 vCPUs (AMD EPYC).", "r²SCAN+rVV10 elastic constants in VASP, 6 runs (99 to 102 atoms): 619 to 998 s each on 16 vCPUs (AMD EPYC).", "HSE06 levels in VASP, 4 runs (99 to 102 atoms): 85 to 143 s each on 16 vCPUs (AMD EPYC, Intel Xeon).", "r²SCAN optical spectrum in VASP, 4 runs (99 to 102 atoms): 300 to 594 s each on 16 vCPUs (AMD EPYC)."]}